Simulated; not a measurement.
{"formula": "YSi0.25Co0.75", "space_group": "Cmcm", "property": "random alloy", "of": {"alloy": "YSi1-xCox", "x": 0.75}, "method": {"name": "r²SCAN on a special quasirandom cell of 64 atoms, at 0 K and without the entropy of mixing", "program": "The DFT code, and icet 4.0 for the arrangement", "known_error": "We have no test on such alloys, and in our tests on eight alloys of two metals, the mixing energy missed the measured or fitted one by 17 meV per atom on average, and by 48 in Cu–Au."}, "notes": ["Those differ slightly, which adds to the error of any difference between the runs, and can by itself fail a check.", "The cell's spins were started in the antiferromagnetic order that was found for YCo. No other start was tried, so a lower state may exist, and a real alloy's spins may be disordered. The mixing energy is taken from each end member's own lowest state, which for YSi has no moments.", "In our tests on metals, r²SCAN made strong magnets' moments 14% too large on average, and gave moments to many that have no magnetic order, which can also shift a mixing energy.", "The distances are means over each shared site's 2 nearest atoms.", "The formation energy is relative to hcp Y (ferromagnetic in r²SCAN, unlike the real metal; the moments lower it by about 40 meV per atom), ferromagnetic fcc Co (lower in r²SCAN than its usual form) and diamond Si.", "Our list of phases has no other structure of this formula, so none was compared.", "r²SCAN puts the magnetic metals Cr, Fe and Co too low in energy beside many of their compounds, so one that has been made can seem unstable, most of all where that element is among its competing phases. In our tests, the formation energies of CoSb, Co₂P, Zr₂Co, HfCo₂, FeGe, FeSi and Cr₃Si lay about 0.1 to 0.2 eV per atom above measured ones, but those of Pt's alloys with Cr or Fe (CrPt₃, FePt, FePt₃ and Fe₃Pt) lay about as far below."], "values": {"mixing_energy_meV_per_atom": 24.8, "interaction_parameter_eV_per_shared_site": 0.264, "formation_energy_eV_per_atom": -0.275, "net_spin_moment_μB_per_atom": null, "mean_sizes_of_spin_moments_in_atomic_spheres_μB": {"Y": 0.05, "Co": 1.45}, "density_g_per_cm3": 5.47, "volume_Å3_per_atom": 21.27, "volume_above_vegards_law_percent": 0.8, "mean_nearest_neighbour_distances_Å": {"Si–Si": 2.4, "Si–Co": 2.38, "Co–Co": 2.24}}, "structure": {"cell": {"a": 4.147, "b": 10.428, "c": 3.934}, "sites": [["Y", "4c", 0, 0.1416, 0.25], [{"Si": 0.25, "Co": 0.75}, "4c", 0, 0.443, 0.25]], "relaxed_in": "r²SCAN", "starting_structure": "one between the relaxed YSi and YCo, both begun in the structure of YSi, which is a calculated one from the Materials Project"}, "ground_state": {"method": "r²SCAN", "program": "dft", "energy_above_hull_meV_per_atom": 69}, "notes_on_the_results": {"notes": ["Among measured and predicted phases the hull is of YCo (R-3m), Y5Si3 (P6_3/mcm) and Y3Co8 (Im-3m), and lies 44 meV per atom below the end members in this structure, from which the mixing energy is taken.", "The mixing energy takes the end members on the cell's own k-points, and would be 24.7 meV per atom with them on their usual meshes. In our tests on small cells of metals, the k-points left errors of up to 4 meV per atom in the mixing energy.", "The cell's net moment of 0.02 μB per atom doesn't count as a value, since it depends on how this one arrangement shares the atoms between the two directions of spin.", "The structure is the supercell's average, in YSi's symmetry, and the atoms lie up to 0.18 Å from its sites. A learned potential took the relaxation's first steps, and DFT finished it."]}, "run_times": {"this_property": ["r²SCAN single point, 24 runs: from 2 s (4 atoms, 120 k-points, spin-polarised) to 20 s (8 atoms, 210 k-points, spin-polarised, light settings) on 4 vCPUs, summing to 4.1 min.", "r²SCAN single point, 11 runs: from 5 s (8 atoms, 256 k-points, spin-polarised, light settings) to 24 s (8 atoms, 640 k-points, spin-polarised) on 16 vCPUs, summing to 1.9 min.", "r²SCAN single point (64 atoms, 80 k-points, spin-polarised): 5.5 min on 32 vCPUs (AMD EPYC).", "r²SCAN relaxation, 3 runs (4 atoms): from 7 s (448 k-points, 5 steps) to 19 s (160 k-points, spin-polarised, 7 steps) on 4 vCPUs, summing to 35 s.", "r²SCAN relaxation, 4 runs: from 12 s (4 atoms, 2,496 k-points, 5 steps) to 29 s (4 atoms, 2,560 k-points, spin-polarised, 6 steps) on 16 vCPUs, summing to 70 s.", "r²SCAN single point with band energies (4 atoms, 480 k-points, bands at 401 k-points): 8 s on 4 vCPUs (AMD EPYC 9R45).", "r²SCAN single point with band energies, 3 runs (8 atoms, 560 k-points, spin-polarised): from 13 s (bands at 34 k-points) to 23 s (bands at 381 k-points) on 16 vCPUs (AMD EPYC), summing to 52 s.", "The learned potential PET-OMat, first guess at the structure, which DFT may not use (4 atoms): 7 s on 4 vCPUs (Intel Xeon).", "r²SCAN single point (4 atoms, 400 k-points, spin-polarised, light settings): 39 s on 4 vCPUs (AMD EPYC).", "The learned potential PET-OMat, relaxations of the shaken end members, with the choice of their supercell (64 atoms): 15 s on 4 vCPUs (Intel Xeon).", "icet and the learned potential PET-OMat, search for a special quasirandom structure, and its relaxation to start DFT from (64 atoms): 21 s on 4 vCPUs (Intel Xeon).", "r²SCAN relaxation, unconverged (64 atoms, 36 k-points, spin-polarised, 6 steps): 2.3 h on 16 vCPUs (AMD EPYC).", "r²SCAN relaxation (64 atoms, 36 k-points, spin-polarised, 4 steps): 86 min on 16 vCPUs (AMD EPYC).", "Together these used 64 vCPU-hours.", "Its runs, timed or not, include those on its pure end members."]}}